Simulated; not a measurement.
{"formula": "CrSi", "space_group": "P2_13", "property": "relaxed structure and ground state", "method": {"name": "MS2", "program": "VASP 6.6.1", "in_general": "The crystal is relaxed with density functional theory in VASP, a plane-wave PAW code, using MS2, a meta-GGA functional, with spin. DFT starts from a learned potential's guess (PET-MAD or PET-OMat) where that lies near the starting structure, and from the starting structure too where the guess goes far. A few collinear magnetic orders are tried wherever a moment survives, and the relaxation keeps the starting symmetry unless such an order lowers it. All this is at 0 K, for perfectly ordered crystals, without zero-point energy, spin–orbit coupling, a Hubbard U or long-range dispersion forces. VASP gives the energies, forces and stresses, and our own optimiser moves the atoms and the cell, with the stress corrected for the finite cutoff. In our tests, runs on one structure settled in states up to 0.17 eV per atom apart, and volumes were up to 8% too small.", "caveats": ["In our tests on magnetic metals, MS2's runs in VASP on one structure settled in states up to 0.17 eV per atom apart."]}, "caution": "Some of these results are doubtful; see the notes after them.", "structure": {"cell": {"a": 4.592}, "sites": [["Cr", "4a", 0.1113, 0.1113, 0.1113], ["Si", "4a", 0.4038, 0.4038, 0.4038]], "relaxed_in": "MS2", "starting_structure": "a measured one from the Crystallography Open Database", "before_relaxation": {"space_group": "P2_13", "cell": {"a": 4.62}, "sites": [["Cr", "4a", 0.114, 0.114, 0.114], ["Si", "4a", 0.404, 0.404, 0.404]]}}, "values": {"volume_Å3_per_atom": 12.1, "density_g_per_cm3": 5.49, "formation_energy_eV_per_atom": -0.103, "band_gap_eV": 0.0, "magnetic_order": "ferromagnetic", "net_spin_moment_μB_per_formula_unit": 1.11, "largest_atomic_spin_moment_μB": 1.06}, "measured": ["Measured at an unlisted temperature: a = 4.620 Å (Arkiv foer Kemi, Mineralogi och Geologi, A 11, 1, 1934; COD 1010034). Cells that old were often given in kX units, and so may be 0.2% too short. The relaxed volume is 1.8% smaller. In the measured cell, the relaxed fractional coordinates put every atom within 0.03 Å of its measured place."], "notes_on_the_results": {"notes": ["Relaxed CrSi: space group P2_13, 8 atoms in the primitive cell, 12.10 Å³ per atom, 5.49 g/cm³", "Neighbours: Cr has 7 Si (1 at 2.33, 3 at 2.42 and 3 at 2.55 Å) and 6 Cr at 2.82 Å. Si has 7 Cr (1 at 2.33, 3 at 2.42 and 3 at 2.55 Å). The shortest Si–Si distance is 2.84 Å.", "Formation energy: −0.103 eV per atom, from antiferromagnetic bcc Cr (space group Im-3m) and Si (space group Fd-3m).", "Magnetism: undecided, since an order that lay near or below parallel spins in rougher runs has no final run on this structure. The results here are for the lowest that has one, which is ferromagnetic, with a net moment of 1.11 μB per formula unit (μ₀M = 0.533 T). The moments within atomic spheres, whose radii are about 0.4 of each atom's shortest bond and so grow with it, are Cr 1.06, Si −0.05 μB.", "This is the lowest state found from 15 collinear starts. On the structure to which parallel spins first relaxed, rougher runs with fewer k-points give the states these energies in meV per Cr, by the share of Cr–Cr pairs that are opposed: parallel, 0; 1/3 at 2.81 Å, 1/3 at 4.42 Å and 1/3 at 4.58 Å, +1.4; 1/3 at 2.81 Å, 2/3 at 4.42 Å and 2/3 at 4.58 Å, +5.1; 2/3 at 2.81 Å, 1/3 at 4.42 Å and 2/3 at 4.58 Å, +7.5. With each relaxed and with the full k-points, the best other state lies 8.8 meV per Cr higher. The list leaves out further states, from +10.9 up.", "Parallel spins gain 16.5 meV per Cr by a distortion that changes the crystal's symmetry, to which an opposed order led.", "That distortion strains the crystal by up to 1.7% and shifts atoms by up to 0.05 Å, which is averaged out in the structure above.", "Another order, which lay 1.4 meV per Cr above parallel spins in the rougher runs, has no final run on this state's structure. So their lead may be smaller, and none is counted.", "Band gap (MS2): none, so it is a metal. The density of states at the Fermi level, averaged over about 0.1 eV, is 0.47 per eV per atom. Its spin polarisation is 9%, in favour of the majority spin."], "on_the_method": {"caveats": ["Another order, which lay 1.4 meV per Cr above parallel spins in the rougher runs, has no final run on this state's structure. So their lead may be smaller, and none is counted."]}}, "run_times": {"this_calculation": ["VASP, MS2 single point, 10 runs (8 atoms): from 1.9 min (54 k-points, spin-polarised, light settings) to 21 min (250 k-points, spin-polarised, light settings) on 4 vCPUs, summing to 76 min.", "VASP, MS2 single point, 16 runs (spin-polarised): from 6.9 min (8 atoms, 432 k-points) to 1.7 h (16 atoms, 128 k-points, light settings) on 16 vCPUs, summing to 6.8 h.", "The learned potential PET-OMat, finite-difference Hessian to precondition DFT's relaxation, 6 runs: from 7 s (8 atoms) to 13 s (16 atoms) on 4 vCPUs (AMD EPYC), summing to 56 s.", "VASP, MS2 relaxation, 5 runs (spin-polarised): from 4.7 min (8 atoms, 250 k-points, 3 steps) to 1.9 h (16 atoms, 120 k-points, 8 steps) on 16 vCPUs, summing to 4.2 h.", "VASP, MS2 relaxation (16 atoms, 216 k-points, spin-polarised, 3 steps): 20 min on 32 vCPUs (AMD EPYC).", "VASP, MS2 single point with band energies (8 atoms, 432 k-points, bands at 298 k-points, spin-polarised): 16 min on 16 vCPUs (Intel Xeon).", "Together these used 195 vCPU-hours."]}}